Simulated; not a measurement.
{"formula": "ScPd6Sb", "space_group": "P4/mmm", "property": "band gap", "method": {"name": "HSE06, without phonons or spin–orbit coupling, but for the values that name the coupling", "program": "dft", "known_error": "In our tests HSE06 closed several narrow gaps, of up to 0.3 eV, and an optical one of 0.75 eV. A zero can also be false where the real crystal has a lower symmetry."}, "values": {"band_gap_eV": 0.0, "band_gap_with_spin_orbit_eV": 0.0}, "structure": {"cell": {"a": 5.628, "c": 4.018}, "sites": [["Sc", "1a", 0, 0, 0], ["Pd", "2f", 0, 0.5, 0], ["Pd", "4k", 0.2467, 0.2467, 0.5], ["Sb", "1c", 0.5, 0.5, 0]], "relaxed_in": "r²SCAN", "starting_structure": "a calculated one from the Alexandria database"}, "ground_state": {"method": "r²SCAN", "program": "dft", "energy_above_hull_meV_per_atom": 23, "band_gap_eV": 0.0, "band_gap_with_spin_orbit_eV": 0.0, "magnetic_order": "none"}, "notes_on_the_results": {"notes": ["When HSE06 is made self-consistent with spin–orbit coupling, there is still no gap."]}, "run_times": {"this_property": ["HSE06 single point with band energies (8 atoms, 175 k-points, bands at 7 k-points): 30 s on 16 vCPUs (AMD EPYC).", "r²SCAN+SOC single point with band energies (8 atoms, 200 k-points, with a search for the band edges over many further k-points): 22 s on 16 vCPUs (AMD EPYC).", "HSE06+SOC single point with band energies (8 atoms, 175 k-points, bands at 4 k-points): 92 s on 32 vCPUs (AMD EPYC).", "Together these used 63 vCPU-minutes."]}}